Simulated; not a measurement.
{"series": "A molecule breaks one of a surface atom's bonds (the etchant: HF; the proton's relay: NH₃; the surface: amorphous SiO₂ with 4.1 OH per nm²; the site: 2; the bond: to *O (a back bond); the atom's bonds to the solid: 2)", "what_changes": "the atom's end groups", "about": "These values are gathered from the members' own records, and the series may have further members that aren't given here. A pair of members is compared in the methods that have both. The methods disagree on it if two put it in opposite orders, each by more than any stated margin, and it's otherwise too close to tell if one is within that margin. Signs are counted likewise. A percentage is null where the mean size is within the margin. Agreement between methods doesn't show that they're right.", "quantities": [{"quantity": "the adsorption energy, in eV", "methods_and_checks": ["Plane-wave PAW DFT on slabs in the DFT code, with no zero-point terms. A learned potential proposed the structures, r²SCAN+rVV10 converged them, and any other method is a single point on those. Where 17 saddles from the same search were set against experiments, mostly for small molecules on silicon and metals, r²SCAN+rVV10's energy from the gas was off by 0.38 eV on average (70% of their mean size), and too low in 16. Against seven measured activation energies of eliminations from silanes, halodisilanes and germanes in the gas, r²SCAN+rVV10 with zero-point terms was off by 0.18 eV on average (8%), and missed our mark on the changes between like reactions (0.28 eV off, or about 100% of their mean size). On those molecules ωB97M-V (7%) and CCSD(T) (5%) met our marks. The highest step of one atom's removal didn't predict the measured activation energies of eight whole etches of Si and SiO₂, and missed our mark. Three of those, all by halogens or their atoms, had a stage for which no path to a stable product was found, and the other five were off by 0.8 eV on average (about 80%). RPBE has no dispersion term, so can put a state that dispersion binds, as it does a large adsorbed molecule, far too high. The methods' agreement is therefore also counted without it. A value “on a cluster” is a hybrid's on the slab, corrected to the named method on a cluster that is cut from it, and so isn't independent of that hybrid's."], "members": [{"member": "(OH)₂", "note": "Its own record lists a doubt. Its path starts with one bond already parted, for which no saddle was located. In its adsorbed complex a proton is shared or has passed to a base.", "r²SCAN+rVV10": -1.83, "CCSD(T) on a cluster": -1.54, "HSE06-D3(BJ)": -1.76, "rev-vdW-DF2": -1.81, "RPBE": -1.2, "ωB97M-V": -1.62}, {"member": "F(OH)", "note": "Its own record lists a doubt. In its adsorbed complex a proton is shared or has passed to a base.", "r²SCAN+rVV10": -1.74, "CCSD(T) on a cluster": -1.36, "HSE06-D3(BJ)": -1.48, "rev-vdW-DF2": -1.57, "RPBE": -0.73, "ωB97M-V": -1.48}, {"member": "F₂", "note": "Its own record lists a doubt. Its path starts with one bond already parted, for which no saddle was located. In its adsorbed complex a proton is shared or has passed to a base.", "r²SCAN+rVV10": -1.66, "CCSD(T) on a cluster": -1.32, "HSE06-D3(BJ)": -1.54, "rev-vdW-DF2": -1.59, "RPBE": -0.98, "ωB97M-V": -1.41}], "agreement": {"margin": 0.03, "all methods but CCSD(T) on a cluster and RPBE": {"on_each_member's_sign": {"agree": 3, "disagree": 0}, "on_each_pair's_order": {"agree": 2, "disagree": 1}}, "all methods": {"on_each_member's_sign": {"agree": 3, "disagree": 0}, "on_each_pair's_order": {"agree": 2, "disagree": 1}}, "HSE06-D3(BJ) against r²SCAN+rVV10": {"on_each_member's_sign": {"agree": 3, "disagree": 0}, "on_each_pair's_order": {"agree": 2, "disagree": 1}, "mean_difference": 0.15, "mean_absolute_difference_as_percent_of_the_mean_size": 8.6, "mean_absolute_difference_in_changes_between_members_as_percent_of_their_mean_size": 111.8}, "rev-vdW-DF2 against r²SCAN+rVV10": {"on_each_member's_sign": {"agree": 3, "disagree": 0}, "on_each_pair's_order": {"agree": 2, "disagree": 0, "too_close_to_tell": 1}, "mean_difference": 0.0867, "mean_absolute_difference_as_percent_of_the_mean_size": 5.0, "mean_absolute_difference_in_changes_between_members_as_percent_of_their_mean_size": 88.2}, "ωB97M-V against r²SCAN+rVV10": {"on_each_member's_sign": {"agree": 3, "disagree": 0}, "on_each_pair's_order": {"agree": 3, "disagree": 0}, "mean_difference": 0.24, "mean_absolute_difference_as_percent_of_the_mean_size": 13.8, "mean_absolute_difference_in_changes_between_members_as_percent_of_their_mean_size": 29.4}, "CCSD(T) on a cluster against r²SCAN+rVV10": {"on_each_member's_sign": {"agree": 3, "disagree": 0}, "on_each_pair's_order": {"agree": 3, "disagree": 0}, "mean_difference": 0.337, "mean_absolute_difference_as_percent_of_the_mean_size": 19.3, "mean_absolute_difference_in_changes_between_members_as_percent_of_their_mean_size": 52.9}, "RPBE against r²SCAN+rVV10": {"on_each_member's_sign": {"agree": 3, "disagree": 0}, "on_each_pair's_order": {"agree": 2, "disagree": 1}, "mean_difference": 0.773, "mean_absolute_difference_as_percent_of_the_mean_size": 44.4, "mean_absolute_difference_in_changes_between_members_as_percent_of_their_mean_size": 223.5}}}, {"quantity": "the reaction energy, in eV", "methods_and_checks": ["Plane-wave PAW DFT on slabs in the DFT code, with no zero-point terms. A learned potential proposed the structures, r²SCAN+rVV10 converged them, and any other method is a single point on those. Where 17 saddles from the same search were set against experiments, mostly for small molecules on silicon and metals, r²SCAN+rVV10's energy from the gas was off by 0.38 eV on average (70% of their mean size), and too low in 16. Against seven measured activation energies of eliminations from silanes, halodisilanes and germanes in the gas, r²SCAN+rVV10 with zero-point terms was off by 0.18 eV on average (8%), and missed our mark on the changes between like reactions (0.28 eV off, or about 100% of their mean size). On those molecules ωB97M-V (7%) and CCSD(T) (5%) met our marks. The highest step of one atom's removal didn't predict the measured activation energies of eight whole etches of Si and SiO₂, and missed our mark. Three of those, all by halogens or their atoms, had a stage for which no path to a stable product was found, and the other five were off by 0.8 eV on average (about 80%). RPBE has no dispersion term, so can put a state that dispersion binds, as it does a large adsorbed molecule, far too high. The methods' agreement is therefore also counted without it. A value “on a cluster” is a hybrid's on the slab, corrected to the named method on a cluster that is cut from it, and so isn't independent of that hybrid's."], "members": [{"member": "(OH)₂", "note": "Its own record lists a doubt. In its adsorbed complex a proton is shared or has passed to a base. It's to the lowest product found, which is at another bond or site than the path. The path's own is -0.58 eV in r²SCAN+rVV10.", "r²SCAN+rVV10": -0.83, "CCSD(T) on a cluster": -0.75, "HSE06-D3(BJ)": -0.73, "rev-vdW-DF2": -0.81, "RPBE": -0.79, "ωB97M-V": -0.76}, {"member": "F(OH)", "note": "Its own record lists a doubt. In its adsorbed complex a proton is shared or has passed to a base. It's to the lowest product found, which is at another bond or site than the path. The path's own is -0.42 eV in r²SCAN+rVV10.", "r²SCAN+rVV10": -0.73, "CCSD(T) on a cluster": -0.66, "HSE06-D3(BJ)": -0.62, "rev-vdW-DF2": -0.68, "RPBE": -0.55, "ωB97M-V": -0.69}, {"member": "F₂", "note": "Its own record lists a doubt. In its adsorbed complex a proton is shared or has passed to a base. It's to the lowest product found, which is at another bond or site than the path. The path's own is -0.32 eV in r²SCAN+rVV10.", "r²SCAN+rVV10": -0.53, "CCSD(T) on a cluster": -0.45, "HSE06-D3(BJ)": -0.48, "rev-vdW-DF2": -0.53, "RPBE": -0.57, "ωB97M-V": -0.48}], "agreement": {"margin": 0.03, "all methods but CCSD(T) on a cluster and RPBE": {"on_each_member's_sign": {"agree": 3, "disagree": 0}, "on_each_pair's_order": {"agree": 3, "disagree": 0}}, "all methods": {"on_each_member's_sign": {"agree": 3, "disagree": 0}, "on_each_pair's_order": {"agree": 2, "disagree": 0, "too_close_to_tell": 1}}, "HSE06-D3(BJ) against r²SCAN+rVV10": {"on_each_member's_sign": {"agree": 3, "disagree": 0}, "on_each_pair's_order": {"agree": 3, "disagree": 0}, "mean_difference": 0.0867, "mean_absolute_difference_as_percent_of_the_mean_size": 12.4, "mean_absolute_difference_in_changes_between_members_as_percent_of_their_mean_size": 20.0}, "rev-vdW-DF2 against r²SCAN+rVV10": {"on_each_member's_sign": {"agree": 3, "disagree": 0}, "on_each_pair's_order": {"agree": 3, "disagree": 0}, "mean_difference": 0.0233, "mean_absolute_difference_as_percent_of_the_mean_size": 3.3, "mean_absolute_difference_in_changes_between_members_as_percent_of_their_mean_size": 16.7}, "ωB97M-V against r²SCAN+rVV10": {"on_each_member's_sign": {"agree": 3, "disagree": 0}, "on_each_pair's_order": {"agree": 3, "disagree": 0}, "mean_difference": 0.0533, "mean_absolute_difference_as_percent_of_the_mean_size": 7.7, "mean_absolute_difference_in_changes_between_members_as_percent_of_their_mean_size": 10.0}, "CCSD(T) on a cluster against r²SCAN+rVV10": {"on_each_member's_sign": {"agree": 3, "disagree": 0}, "on_each_pair's_order": {"agree": 3, "disagree": 0}, "mean_difference": 0.0767, "mean_absolute_difference_as_percent_of_the_mean_size": 11.0, "mean_absolute_difference_in_changes_between_members_as_percent_of_their_mean_size": 3.3}, "RPBE against r²SCAN+rVV10": {"on_each_member's_sign": {"agree": 3, "disagree": 0}, "on_each_pair's_order": {"agree": 2, "disagree": 0, "too_close_to_tell": 1}, "mean_difference": 0.06, "mean_absolute_difference_as_percent_of_the_mean_size": 12.4, "mean_absolute_difference_in_changes_between_members_as_percent_of_their_mean_size": 73.3}}}]}